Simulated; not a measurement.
{"formula": "PbMgPuO6", "space_group": "P-31c", "property": "magnetic ground state among collinear orders", "method": {"name": "r²SCAN", "program": "dft", "known_error": "On compounds of Ce, Yb and the actinides in our tests, it told rightly whether a magnet has a net moment or is an antiferromagnet in 29 of 41, and gave moments to 30 of 43 that have no magnetic order."}, "notes": ["The moments are spins alone, and a site's is that within a sphere whose radius is about 0.4 of its atom's shortest bond.", "The values with spin–orbit coupling rest on a further run, with no atom moved and the spins started along c. All the others leave it out. A small change in an actinide's spin doesn't show that the coupling matters little.", "A partly filled 5f shell has several states in r²SCAN, and a calculation can end in one that is up to 0.1 eV per atom above the lowest, with another gap and another ranking of the magnetic orders.", "The moments on plutonium are the spins alone, without the orbital moment, which opposes the spin and is usually as large or larger. The real moments on plutonium, and their order, may be quite different, or they may vanish.", "r²SCAN can give a metal moments that are too large, or that the real one lacks, and can choose the wrong order."], "caution": "Some of these results are doubtful; see the notes after them.", "values": {"magnetic_order": "antiferromagnetic", "kind_of_order_is_decided_in_this_method": false, "net_moment_μB_per_formula_unit": 0.0, "site_moments_μB": {"Pb": [0.03, -0.03, 0.0], "Pu": [1.24, -1.24], "O": [0.05, -0.05]}, "with_spin_orbit": {"sizes_of_spin_moments_μB": {"Pu": 1.11}}, "without_it_on_the_same_k_points": {"sizes_of_spin_moments_μB": {"Pu": 1.24}}, "list_of_orders": [{"order": "the ground state's order (spins opposed in none of the Pu–Pu pairs at 5.37 Å and half at 5.73 Å)", "energy_meV_per_magnetic_atom": -2.6}, {"order": "parallel spins", "energy_meV_per_magnetic_atom": 0}, {"order": "spins opposed in none of the Pu–Pu pairs at 5.37 Å and all at 5.73 Å", "energy_meV_per_magnetic_atom": 0.4}, {"order": "spins opposed in 2/3 of the Pu–Pu pairs at 5.37 Å and half at 5.73 Å", "energy_meV_per_magnetic_atom": 3.2}]}, "structure": {"cell": {"a": 5.369, "c": 9.644}, "sites": [["Pb", "2b", 0, 0, 0], ["Mg", "2c", "1/3", "2/3", 0.25], ["Pu", "2d", "2/3", "1/3", 0.25], ["O", "12i", 0.012, 0.3617, 0.6374]], "relaxed_in": "r²SCAN", "starting_structure": "a calculated one from the Alexandria database"}, "ground_state": {"method": "r²SCAN", "program": "dft", "energy_above_hull_meV_per_atom": 110}, "notes_on_the_results": {"notes": ["By their coarse meshes of k-points, the list's energies can be several meV off.", "The magnetic order is undecided, since the lowest states are too close to rank with confidence. One of them has a net moment of 1.2 μB per formula unit, and the values are for another. Spins are parallel out to 5.37 Å, and opposed in half of the Pu–Pu pairs at 5.73 Å and in half at 7.85 Å. The spins form (001) layers 4.8 Å apart, two up and two down.", "This is the lowest state found from nine collinear starts. The list's distances and energies, per Pu, are from rougher runs with fewer k-points, on the structure relaxed from parallel spins. With the full k-points, and relaxed only where that promised a gain, this state lies 0.4 meV per Pu below parallel spins. Relaxing this order promised next to no gain, so its structure is the one to which the parallel start relaxed. The list leaves out further states, from +3.4 up.", "r²SCAN puts the filled 5f levels of plutonium too high and the empty ones too low, which can close a gap. Such salts are usually insulators, so the real crystal may well have a gap."]}}